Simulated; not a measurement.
{"formula": "NiMnP2O7", "space_group": "C2", "property": "electric field gradients and quadrupole couplings", "method": {"name": "r²SCAN+U (U = 2.4 eV on Ni and 1.7 eV on Mn)", "program": "our DFT code", "known_error": "In our tests on 74 crystals, none a known magnet or with a U, 83 quadrupole couplings lay typically 10% from the measured ones, but small ones can be far off, and in four salts with nearly degenerate d orbitals Fe's Mössbauer splittings were mostly 1.6 to 3 times too large."}, "notes": ["The gradients are for atoms at rest. Vzz is the tensor's principal value of largest size. A coupling is the size of eQVzz/h, for the isotope's tabulated quadrupole moment Q (Stone, IAEA, INDC(NDS)-0833, 2021). A site's number counts its element's sites in the structure's order.", "The gradient at Ni is less sure than the known error says. In our repeats of gradients over 0.3 × 10²¹ V/m² that passed our other checks, our DFT code's and VASP's sizes differed by over a quarter at 17 of 48 sites of Ni and 12 of 44 of Ir, against 4% of all others.", "The gradients are those of the magnetic state, whose order, uneven filling of the orbitals or slight distortion can give a site a gradient or an asymmetry that the structure's symmetry forbids. Where it makes a site's atoms differ, the largest is given. An NQR line leaves out the hyperfine field of that order, which would split it.", "The remaining notes are on the crystal's structure and ground state.", "In our tests on oxides, the gap in r²SCAN with a U missed measured ones by 0.5 eV on average, and was about as often too wide as too narrow.", "r²SCAN+U can choose the wrong magnetic order, or give one to a crystal that really has none."], "structure": {"cell": {"a": 6.536, "b": 8.378, "c": 4.507, "beta": 102.61}, "sites": [["Ni", "2a", 0, 0, 0], ["Mn", "2a", 0, 0.3781, 0], ["P", "4c", 0.2157, 0.6757, 0.4094], ["O", "2b", 0, 0.6331, 0.5], ["O", "4c", 0.1265, 0.1837, 0.2872], ["O", "4c", 0.2023, 0.8316, 0.2365], ["O", "4c", 0.2461, 0.5313, 0.2155]], "relaxed_in": "r²SCAN+U (U = 2.4 eV on Ni and 1.7 eV on Mn)", "starting_structure": "a calculated one from the Materials Project"}, "values": {"sites": {"Ni": {"Vzz_1e21_V_per_m2": 1.17, "asymmetry": 0.49, "isotope": "61Ni", "quadrupole_coupling_size_MHz": 4.59, "highest_NQR_line_MHz": 2.38}, "Mn": {"Vzz_1e21_V_per_m2": 7.13, "asymmetry": 0.25, "Vzz_axis": "at 85° to its shortest bond (to O)", "isotope": "55Mn", "quadrupole_coupling_size_MHz": 56.9, "highest_NQR_line_MHz": 16.9}, "P": {"Vzz_1e21_V_per_m2": 6.3, "asymmetry": 0.1}, "O1": {"Vzz_1e21_V_per_m2": 14.6, "asymmetry": 0.22, "isotope": "17O", "quadrupole_coupling_size_MHz": 9.01, "highest_NQR_line_MHz": 2.68}, "O2": {"Vzz_1e21_V_per_m2": 9.67, "asymmetry": 0.54, "isotope": "17O", "quadrupole_coupling_size_MHz": 5.98, "highest_NQR_line_MHz": 1.71}, "O3": {"Vzz_1e21_V_per_m2": 9.51, "asymmetry": 0.62, "isotope": "17O", "quadrupole_coupling_size_MHz": 5.89, "highest_NQR_line_MHz": 1.66}, "O4": {"Vzz_1e21_V_per_m2": 9.38, "asymmetry": 0.65, "isotope": "17O", "quadrupole_coupling_size_MHz": 5.8, "highest_NQR_line_MHz": 1.63}}}, "ground_state": {"method": "r²SCAN+U", "program": "our DFT code", "energy_above_hull_meV_per_atom": 0, "magnetic_order": "antiferromagnetic"}, "notes_on_the_results": {"notes": ["By Löwdin's projections, Mn's d orbitals hold 5.19 electrons, and dxy + dx²−y² − (dxz + dyz)/2 − dz² is +0.04, with z along the axis of Vzz. These counts move charge from anions to cations, so they compare only between sites with like neighbours, and to about 0.03 electron. A positive imbalance makes Vzz more positive, but uneven p orbitals, which aren't counted, often outweigh it."]}, "run_times": {"this_property": ["Our DFT code, r²SCAN+U single point with electric field gradients (22 atoms, 162 k-points, spin-polarised): 38 s on 16 vCPUs (AMD EPYC).", "Our DFT code, r²SCAN+U single point (22 atoms, 162 k-points, spin-polarised): 51 s on 16 vCPUs (AMD EPYC).", "Together these used 24 vCPU-minutes."]}}